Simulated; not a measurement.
{"title": "On fluorinated bixbyite In₂O₃(111), with 3.4 F per nm², one In atom takes 1 OCH₃ in exchange for the surface's halide", "sort": "ligand exchange", "process": "A model of a step in thermal atomic layer etching. Materials and reagents are varied systematically, so this pair needn't be a known or workable etch.", "surface": "fluorinated bixbyite In₂O₃(111), with 3.4 F per nm². The reacting atom is one of the top In atoms, chosen for its bonds to F. It starts with 3 O and 3 F as neighbours, of which no F is terminal.", "notation": "Each energy is that of its equation's right side less the left, so it's negative where energy is released. What isn't in square brackets is a gas.", "series": [{"series": "On fluorides and fluorinated surfaces, a metal atom takes 1 OCH₃ in exchange for the surface's halide", "what_changes": "the surface", "here": "fluorinated bixbyite In₂O₃(111), with 3.4 F per nm²"}, {"series": "On fluorinated bixbyite In₂O₃(111), with 3.4 F per nm², one In atom takes 1 of an anionic ligand in exchange for the surface's halide", "what_changes": "the ligand", "here": "OCH₃"}, {"series": "On fluorinated bixbyite In₂O₃(111), with 3.4 F per nm², one In atom takes one OCH₃ after another", "what_changes": "their number", "here": 1}], "method": {"slab": "The slab was cut from the bulk crystal, with 3 trilayers, of which the lowest is held. Some of the top layer's O were each exchanged for two F, at places that were sought with the learned potential PET-MAD and ranked in r²SCAN+rVV10. Its back has the same ending, which is held too. For this record DFT relaxed all but the 43 held atoms of the slab's 126 (In₄₈O₆₆F₁₂), in a periodic cell of 14.32 by 14.32 Å at 120° (1.78 nm²) that is 27.5 Å high.", "dft": "Plane-wave PAW DFT in our DFT code, with a cutoff of 570 eV (around which the plane waves fade out), a 2×2 mesh of k-points shifted from Γ by 0.5 and 0.5 of a step, Gaussian smearing of 0.02 eV and a dipole correction. Each gas is one molecule in a box, at the same cutoff. Structures were converged on r²SCAN+rVV10's own forces, to 0.03 eV/Å unless a doubt says otherwise, by our optimiser, in which a learned potential only chooses the next point. Each energy is then a single point with a search for lower electronic states, magnetic ones included. The values in HSE06-D3(BJ), rev-vdW-DF2, RPBE and ωB97M-V are such single points on r²SCAN+rVV10's structures, and not those methods' own minima or saddles. RPBE has no dispersion term, so can put a state that dispersion binds, as it does a large adsorbed molecule, far too high.", "search": "Each changed surface was searched with the potential PET-MAD-S 1.6, learned from r²SCAN without spin, with D3(BJ) added, in 144 to 576 relaxations from random starts, short hot dynamics, ligands placed anew and hops of anions. Only forms in which every ligand is whole and bonded to the reacting atom, and no other metal atom has moved by over 1.6 Å, were counted. Those counts include a deeper search, from new starts and with more moves of anions, for the surface without its In atom and 3 F. The vacancy was also searched without the limit on moves, which gained 0.1 eV at most. Molecules' shapes and spins were searched with the learned potential OrbMol-v2. DFT relaxed the lowest one or few of each, and its own lowest is given. A lower form may exist."}, "known_errors": ["This sort missed our check against the temperatures at which chlorosilanes and TiCl₄ begin to etch fluoride powders, which tests only an order. Over 17 cases, the energy of an atom's whole removal from one flat face in r²SCAN+rVV10 put 28 of 38 like pairs (74%) in the measured order, where the mark was 75% and chance gives 50%. Those cases rest on seven slabs, and no other ligand or sort of surface was tested.", "A search with twice the effort and another seed led DFT to a form of one of the changed surfaces over 0.1 eV lower in 11 of 46 repeated cases (by up to 1.33 eV). Those repeats were made without any deeper search. On halides, slabs with 1.5 to 2.1 times the atoms changed 12 cases' energies by 0.076 eV on average (2.1% of their mean size), and by at most 0.22. VASP, on the same structures and where it found the same total moments, changed 26 cases' energies by 0.035 eV on average (1.3% of their mean size), and by at most 0.18. A finer k-mesh changed 24 cases' energies by 0.007 eV on average (0.2% of their mean size), and by at most 0.08.", "With two or more ligands on the atom, one search alone can miss a far lower form. ", "Molecules and crystals passed our check of the changes between like cases, against measured or tabulated enthalpies, which include the vibrations that these energies lack. r²SCAN+rVV10's mean errors, with their shares of the enthalpies' mean size, were 0.17 eV (5%) for 19 sublimations of halides, 0.10 eV (9%) for 13 gaseous dimers and adducts, 0.31 eV (33%) for 9 gas reactions that each exchange two to four F for Cl (half of it from InF₃ alone) and 0.33 eV (35%) for 4 reactions that form gaseous acetylacetonates. In the first two groups its values mostly lie above the enthalpies. On r²SCAN+rVV10's structures the four shares were 4, 8, 50 and 52% in HSE06-D3(BJ); 11, 10, 39 and 46% in rev-vdW-DF2; 43, 42, 41 and 53% in RPBE; 4, 5, 35 and 24% in ωB97M-V.", "Energies are electronic ones, extrapolated to no smearing, with no zero-point, thermal or entropy terms and no spin–orbit coupling. They hold for this slab and coverage, and the slab's size wasn't varied for this case.", "These are differences between minima. No barrier was calculated, nor any decomposition of the ligands, and each gas is the one written molecule, though some would condense or form larger ones."], "values": [{"quantity": "energy to take up the last ligand from its acid", "definition": "[the starting surface] + CH₃OH → [the surface with 1 OCH₃ on its In atom and 1 F fewer] + HF", "eV": {"r²SCAN+rVV10": 0.05, "HSE06-D3(BJ)": -0.01, "rev-vdW-DF2": -0.02, "RPBE": 0.26, "ωB97M-V": 0.02}, "agreement": "The 4 methods with dispersion lie on both sides of zero, and span 0.07 eV. RPBE, without dispersion, has the same sign as r²SCAN+rVV10."}, {"quantity": "energy for the atom to leave with its ligands", "definition": "[the surface with 1 OCH₃ on its In atom and 1 F fewer] → [the surface without its In atom and 3 F] + InF₂(OCH₃)", "eV": {"r²SCAN+rVV10": 6.89, "HSE06-D3(BJ)": 6.46, "rev-vdW-DF2": 5.8, "RPBE": 3.93, "ωB97M-V": 6.96}, "agreement": "The 4 methods with dispersion agree on the sign, and span 1.16 eV, or 17% of r²SCAN+rVV10's value. RPBE, without dispersion, has the same sign as r²SCAN+rVV10."}, {"quantity": "energy for the atom to leave as its plain halide", "definition": "[the starting surface] → [the surface without its In atom and 3 F] + InF₃", "eV": {"r²SCAN+rVV10": 6.65, "HSE06-D3(BJ)": 6.17, "rev-vdW-DF2": 5.54, "RPBE": 3.88, "ωB97M-V": 6.68}, "agreement": "The 4 methods with dispersion agree on the sign, and span 1.14 eV, or 17% of r²SCAN+rVV10's value. RPBE, without dispersion, has the same sign as r²SCAN+rVV10."}, {"quantity": "energy of the whole removal from this site", "definition": "[the starting surface] + CH₃OH → [the surface without its In atom and 3 F] + InF₂(OCH₃) + HF", "eV": {"r²SCAN+rVV10": 6.94, "HSE06-D3(BJ)": 6.45, "rev-vdW-DF2": 5.77, "RPBE": 4.19, "ωB97M-V": 6.98}, "agreement": "The 4 methods with dispersion agree on the sign, and span 1.21 eV, or 17% of r²SCAN+rVV10's value. RPBE, without dispersion, has the same sign as r²SCAN+rVV10."}, {"quantity": "dimerisation energy of the product", "definition": "2 InF₂(OCH₃) → (InF₂(OCH₃))₂", "eV": {"r²SCAN+rVV10": -2.59, "HSE06-D3(BJ)": -2.42, "rev-vdW-DF2": -2.16, "RPBE": -1.66, "ωB97M-V": -2.59}, "agreement": "The 4 methods with dispersion agree on the sign, and span 0.43 eV, or 17% of r²SCAN+rVV10's value. RPBE, without dispersion, has the same sign as r²SCAN+rVV10."}, {"quantity": "energy to take up the last ligand from another reagent", "definition": "[the starting surface] + Si(CH₃)₃(OCH₃) → [the surface with 1 OCH₃ on its In atom and 1 F fewer] + SiF(CH₃)₃", "eV": {"r²SCAN+rVV10": -0.5, "HSE06-D3(BJ)": -0.52, "rev-vdW-DF2": -0.53, "RPBE": -0.36, "ωB97M-V": -0.5}, "agreement": "The 4 methods with dispersion agree on the sign, and span 0.03 eV, or 6% of r²SCAN+rVV10's value. RPBE, without dispersion, has the same sign as r²SCAN+rVV10."}, {"quantity": "energy of the whole removal from this site by that reagent", "definition": "[the starting surface] + Si(CH₃)₃(OCH₃) → [the surface without its In atom and 3 F] + InF₂(OCH₃) + SiF(CH₃)₃", "eV": {"r²SCAN+rVV10": 6.39, "HSE06-D3(BJ)": 5.94, "rev-vdW-DF2": 5.27, "RPBE": 3.57, "ωB97M-V": 6.47}, "agreement": "The 4 methods with dispersion agree on the sign, and span 1.20 eV, or 19% of r²SCAN+rVV10's value. RPBE, without dispersion, has the same sign as r²SCAN+rVV10."}], "states": {"about": "All of these are r²SCAN+rVV10's, unless a key names another method. An atom's number is its place in the cell, and a bonded neighbour is any atom within about 1.3 times the sum of the covalent radii. A slab's gap and edges are those of the whole thin slab at its k-points, surface states and underside included, so they aren't the material's own. Those points omit Γ, so they can overstate even the slab's gap, and serve only to compare states. Where a molecule has no bound empty level, its LUMO is a state of its box. The dipole is the whole cell's, and is positive where its positive end is on top. Numbers differ from state to state. Positions are those of the reacting atom, its ligands and their bonded neighbours, or of the atoms around a vacancy, with the vacuum along +z.", "each": [{"state": "the starting surface", "formula": "In₄₈O₆₆F₁₂", "bonded_neighbours_Å": {"In102": "O85 2.11, O86 2.11, O84 2.11, F122 2.22, F123 2.22, F121 2.22"}, "bonds_that_tie_it_to_the_surface_Å": {"In102": [2.11, 2.11, 2.11, 2.22, 2.22, 2.22]}, "bader_charges_e": {"In102": 2.03}, "gap_eV": {"r²SCAN+rVV10": 1.99, "HSE06-D3(BJ)": 2.96}, "band_edges_from_the_vacuum_eV": {"r²SCAN+rVV10": {"highest_filled": -7.25, "lowest_empty": -5.26}, "HSE06-D3(BJ)": {"highest_filled": -7.94, "lowest_empty": -4.98}}, "dipole_e_Å": 0.04, "positions_Å": "O84 15.99 0.97 12.30; O85 14.33 -1.93 12.30; O86 12.65 0.96 12.30; In102 14.32 0.00 13.16; F121 14.38 1.89 14.32; F122 12.66 -0.89 14.32; F123 15.92 -0.99 14.32"}, {"state": "the surface with 1 OCH₃ on its In atom and 1 F fewer", "formula": "In₄₈CH₃O₆₇F₁₁", "bonded_neighbours_Å": {"In102": "O85 2.11, O86 2.11, O84 2.12, O126 2.24, F121 2.23, F122 2.23"}, "bonds_that_tie_it_to_the_surface_Å": {"In102": [2.11, 2.11, 2.12, 2.23, 2.23]}, "ligands'_bonds_to_metal_atoms_Å": ["OCH₃: O126–In99 2.42, O126–In102 2.24, O126–In110 2.30"], "rise_from_its_starting_place_Å": 0.01, "bader_charges_e": {"In102": 2.0, "O126": -1.2, "sum over the ligands": -0.64}, "gap_eV": {"r²SCAN+rVV10": 2.0, "HSE06-D3(BJ)": 2.96}, "band_edges_from_the_vacuum_eV": {"r²SCAN+rVV10": {"highest_filled": -6.96, "lowest_empty": -4.96}, "HSE06-D3(BJ)": {"highest_filled": -7.64, "lowest_empty": -4.68}}, "dipole_e_Å": 0.33, "positions_Å": "O84 15.98 0.98 12.28; O85 14.32 -1.93 12.29; O86 12.66 0.96 12.31; In99 17.80 -0.07 13.11; In102 14.34 -0.01 13.17; In110 15.90 -3.09 13.45; F121 14.40 1.89 14.35; F122 12.66 -0.90 14.34; O126 15.95 -0.99 14.38; C127 15.99 -0.82 15.81; H128 16.79 -1.44 16.23; H129 16.19 0.22 16.05; H130 15.04 -1.12 16.25"}, {"state": "CH₃OH", "formula": "CH₄O", "bonded_neighbours_Å": {"H1": "O2 0.96"}, "bader_charges_e": {"H1": 0.56, "O2": -1.11}}, {"state": "HF", "formula": "HF", "bonded_neighbours_Å": {"H1": "F2 0.92"}, "bader_charges_e": {"H1": 0.72, "F2": -0.72}}, {"state": "the surface without its In atom and 3 F", "formula": "In₄₇O₆₆F₉", "other_starts_relaxed_by_dft_lie_higher_by_eV": [0.38, 0.4, 0.47], "bonded_neighbours_Å": {"O86": "In110 2.06, In61 2.08, In100 2.13", "O85": "In109 2.06, In59 2.08, In101 2.13", "O84": "In108 2.06, In60 2.08, In99 2.13", "F120": "In110 2.12, In101 2.21", "F121": "In109 2.12, In99 2.21", "In110": "O86 2.06, O92 2.15, O89 2.15, O117 2.16, F120 2.12", "In109": "O85 2.06, O91 2.15, O88 2.15, O119 2.16, F121 2.12", "In108": "O84 2.06, O90 2.15, O87 2.15, O118 2.16, F122 2.12"}, "gap_eV": {"r²SCAN+rVV10": 1.71, "HSE06-D3(BJ)": 2.71}, "dipole_e_Å": 0.43, "positions_Å": "O84 16.06 0.93 12.23; O85 14.26 -1.97 12.23; O86 12.65 1.04 12.23; In108 16.14 2.71 13.27; In109 15.75 -2.93 13.27; In110 11.07 0.22 13.27; F120 12.13 -1.15 14.48; F121 16.41 -1.32 14.48"}, {"state": "InF₂(OCH₃)", "formula": "InCH₃OF₂", "bonded_neighbours_Å": {"In1": "F3 1.93, F2 1.94, O4 1.96"}, "bader_charges_e": {"In1": 1.95, "F2": -0.71, "F3": -0.69, "O4": -1.11}, "homo_lumo_gap_eV": {"r²SCAN+rVV10": 3.77, "HSE06-D3(BJ)": 4.91}, "positions_Å": "In1 7.67 7.89 8.02; F2 7.62 8.63 9.81; F3 6.42 6.46 7.69; O4 8.94 8.59 6.70; C5 9.83 9.64 7.07; H6 10.38 9.92 6.17; H7 10.55 9.31 7.83; H8 9.31 10.52 7.44"}, {"state": "InF₃", "formula": "InF₃", "bonded_neighbours_Å": {"In1": "F4 1.92, F3 1.92, F2 1.92"}, "bader_charges_e": {"In1": 2.05, "F4": -0.68}}, {"state": "(InF₂(OCH₃))₂", "formula": "In₂C₂H₆O₂F₄", "bonded_neighbours_Å": {"In1": "F3 1.94, F2 1.94, O12 2.11, O4 2.11", "In9": "F11 1.94, F10 1.94, O4 2.11, O12 2.11"}, "bader_charges_e": {"In1": 2.03, "In9": 2.03, "F11": -0.71, "O12": -1.2}}, {"state": "Si(CH₃)₃(OCH₃)", "formula": "SiC₄H₁₂O", "bonded_neighbours_Å": {"Si1": "O14 1.65, C6 1.86, C10 1.87, C2 1.87"}, "bader_charges_e": {"Si1": 3.05, "C10": -0.73, "O14": -1.42}}, {"state": "SiF(CH₃)₃", "formula": "SiC₃H₉F", "bonded_neighbours_Å": {"Si1": "F2 1.61, C11 1.86, C3 1.86, C7 1.86"}, "bader_charges_e": {"Si1": 3.06, "F2": -0.88, "C11": -0.75}}]}, "run_times": ["r²SCAN+rVV10 relaxation in our DFT code, with the learned potential PET-MAD choosing the steps, 10 runs (122 to 130 atoms): 87 to 202 s each on 16 vCPUs (AMD EPYC, Intel Xeon).", "r²SCAN+rVV10 single point in our DFT code, with a search for lower electronic states, 10 runs (122 to 130 atoms): 194 to 880 s each on 16 vCPUs (AMD EPYC, Intel Xeon).", "search for low forms with the learned potential PET-MAD and D3(BJ), 5 runs (122 to 130 atoms): 807 to 3,901 s each on 16 vCPUs (AMD EPYC, Intel Xeon).", "search for low forms with the learned potential PET-MAD and D3(BJ) (126 atoms): 1,986 s on 32 vCPUs (AMD EPYC).", "rev-vdW-DF2 single point in our DFT code, with a search for lower electronic states, 4 runs (122 to 130 atoms): 158 to 205 s each on 16 vCPUs (AMD EPYC).", "RPBE single point in our DFT code, with a search for lower electronic states, 4 runs (122 to 130 atoms): 143 to 254 s each on 16 vCPUs (AMD EPYC).", "HSE06-D3(BJ) single point in our DFT code, with a search for lower electronic states, 2 runs (122 to 126 atoms): 30 to 31 s each on one H200.", "ωB97M-V single point in our DFT code, with a search for lower electronic states, 2 runs (122 to 126 atoms): 99 to 112 s each on one H200.", "HSE06-D3(BJ) single point in our DFT code, with a search for lower electronic states, 2 runs (122 to 130 atoms): 34 to 40 s each on one H100.", "ωB97M-V single point in our DFT code, with a search for lower electronic states, 2 runs (122 to 130 atoms): 114 to 125 s each on one H100.", "search for a molecule's low forms with the learned potential OrbMol-v2, 7 runs (2 to 18 atoms): 9 to 47 s each on 8 vCPUs (AMD EPYC, Intel Xeon).", "r²SCAN+rVV10 relaxation of a molecule in our DFT code, with the learned potential OrbMol-v2 choosing the steps, 7 runs (2 to 18 atoms): 12 to 47 s each on 16 vCPUs (AMD EPYC, Intel Xeon).", "r²SCAN+rVV10 single point of a molecule in our DFT code, with a search for lower electronic states, 6 runs (2 to 18 atoms): 32 to 71 s each on 8 vCPUs (AMD EPYC, Intel Xeon).", "rev-vdW-DF2 single point of a molecule in our DFT code, with a search for lower electronic states, 6 runs (2 to 18 atoms): 18 to 43 s each on 8 vCPUs (AMD EPYC, Intel Xeon).", "RPBE single point of a molecule in our DFT code, with a search for lower electronic states, 6 runs (2 to 18 atoms): 9 to 26 s each on 8 vCPUs (AMD EPYC, Intel Xeon).", "HSE06-D3(BJ) single point of a molecule in our DFT code, with a search for lower electronic states, 4 runs (2 to 14 atoms): 19 to 38 s each on 8 vCPUs (AMD EPYC).", "ωB97M-V single point of a molecule in our DFT code, with a search for lower electronic states, 3 runs (2 to 6 atoms): 58 to 80 s each on 8 vCPUs (AMD EPYC).", "HSE06-D3(BJ) single point of a molecule in our DFT code, with a search for lower electronic states, 2 runs (8 to 16 atoms): 59 to 73 s each on 16 vCPUs (Intel Xeon).", "ωB97M-V single point of a molecule in our DFT code, with a search for lower electronic states, 2 runs (8 to 16 atoms): 166 to 432 s each on 16 vCPUs (Intel Xeon, Intel Xeon 6975P-C).", "r²SCAN+rVV10 single point of a molecule in our DFT code, with a search for lower electronic states (16 atoms): 44 s on 16 vCPUs (AMD EPYC).", "rev-vdW-DF2 single point of a molecule in our DFT code, with a search for lower electronic states (16 atoms): 37 s on 16 vCPUs (Intel Xeon).", "RPBE single point of a molecule in our DFT code, with a search for lower electronic states (16 atoms): 21 s on 16 vCPUs (AMD EPYC).", "HSE06-D3(BJ) single point of a molecule in our DFT code, with a search for lower electronic states (18 atoms): 10 s on one H200.", "ωB97M-V single point of a molecule in our DFT code, with a search for lower electronic states, 2 runs (14 to 18 atoms): 18 to 20 s each on one H200.", "a run of our DFT code that needed more memory (14 atoms): 55 s on 8 vCPUs (AMD EPYC)."]}